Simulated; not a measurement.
{"formula": "VPd2Cu2", "space_group": "C2/m", "property": "magnetic moments under pressure", "method": {"name": "r²SCAN, from cells of slightly less and more volume with the shape and atoms relaxed, at 0 K", "program": "dft", "known_error": "In our tests of r²SCAN on three strongly magnetic metals, the net moment's fall with pressure was within 12% of the measured one in two of them, but three times too small in YFe₂, and in 29 crystals whose d ln m/d ln V was 1 or more, another meta-GGA found no magnetic order in half, and typically differed by a factor of two in the rest."}, "caution": "The crystal's structure or ground state is in some doubt; see the notes after the results.", "structure": {"cell": {"a": 8.404, "b": 3.694, "c": 5.919, "beta": 133.55}, "sites": [["V", "2a", 0, 0, 0], ["Pd", "4i", 0.4064, 0, 0.1991], ["Cu", "4i", 0.1989, 0, 0.5926]], "relaxed_in": "r²SCAN", "starting_structure": "a calculated one from the Alexandria database"}, "values": {"log_moment_slope_with_log_volume": 3.3, "hydrostatic_bulk_modulus_GPa": 166}, "ground_state": {"method": "r²SCAN", "program": "dft", "energy_above_hull_meV_per_atom": 41, "magnetic_order": "antiferromagnetic"}, "notes_on_the_results": {"notes": ["With 2% less and more volume (steps of 0.02 in ln V), and the shape and atoms relaxed, in the same magnetic order, the pressure changes by +3.49 and −3.14 GPa, which is a bulk modulus of 166 GPa. Each 1% of volume changes a by 0.32%, b by 0.33% and c by 0.35%, and the angles too.", "The integral of the spin density's size, which is 0.40 μB per atom, changes by −6.89% when squeezed and by +6.29% when stretched, so d ln m/d ln V is 3.30.", "The remaining notes are on the crystal's structure and ground state.", "Only some starts reach its moments, and DFT often gives such a metal moments that the real one lacks, so this one's may not be real."]}, "run_times": {"this_property": ["r²SCAN relaxation in a fixed cell, 9 runs (20 atoms, 320 k-points, spin-polarised): from 53 s (1 step) to 3.3 min (3 steps) on 16 vCPUs, summing to 12 min."]}}